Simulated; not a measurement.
{"material": "amorphous AlTaO₄ on Ge", "family": "amorphous insulators on silicon, germanium and other cubic channels", "design": {"channel": "Ge", "host": "Ta", "guest": "Al", "share": 0.5, "nitrogen": 0}, "what": "one periodic stack of amorphous AlTaO₄ and Ge(001), with two interfaces", "formula": "Al22Ta22Ge88O104", "method": "A stack is periodic, with two abrupt interfaces on Ge(001), and has no native oxide, interlayer, hydrogen or fixed charge. The insulator has just enough extra anions to take the electrons of the faces' cut bonds. The insulator was melted and quenched between the faces by the learned potential PET-MAD, with every mass set to 25 u, under restraints that keep the channel whole, its back bonds free of anions, the anions apart and the film unpolarised. Then r²SCAN relaxed it for up to about eight steps at one k-point, with the channel's inner planes held, and lined up the two sides by the potentials at their atoms. The insulator's edges are medians over 6 cells of the glass alone, which PET-MAD quenched and r²SCAN relaxed. They are from PBE0 with 1/ε∞ of exact exchange, in one snapshot of PET-MAD's zero-point and 300 K vibrations. The channel's edges are HSE06's at r²SCAN's lattice, with the valence edge raised as spin–orbit coupling raises r²SCAN's. The code is our DFT code, but for the channel's lattice and spin–orbit shift and the glass's ε∞, which are VASP's.", "check_against_measurements": {"summary": "This method failed its check, against internal photoemission from one group on 12 channels and photoemission from seven groups on silicon. Between channels, a change in the insulator's conduction edge over the channel's valence edge was 0.68 eV off (root mean square), where 0.5 was allowed and predicting no change gives 0.70. A change of insulator was 0.69 eV off for electrons, against 0.64, and 0.87 for holes, against 0.92. Without silica, both were about twice as far off as predicting no change. Against internal photoemission, the conduction edges of insulators other than silica lay 0.5 eV too low on silicon, on average, and 0.5 eV too high on germanium. Barriers for holes were 0.7 eV too high on average, and Al₂O₃'s and HfO₂'s on silicon 0.9 to 2.3 eV too high. Nine of the alloy channels weren't compared, SiGe among them. The channel's gap, which the barrier for electrons subtracts, is unchecked, as are the density, the permittivity and the bonds.", "properties": {}}, "caveats": ["The potential feels no long-range field, and it sets where the ions near the interface end up, and so the interface's dipole. Melting eight pairs again in r²SCAN moved their mean barriers by up to 0.7 eV, and the standard errors leave that out.", "A stack has a gap if r²SCAN gives it over 0.3 eV at its one k-point. The others are averaged in, and the mean is unsound if they are the majority.", "By our own rule, a cell is partly crystallised if its cations' strongest Bragg peak is over half a perfect crystal's. Glassy ones have 0.15 to 0.4 of it, and some lie between.", "The hybrid's gaps of these glasses can miss those of real films by about 2 eV either way. Silica's is 9.9 eV against a measured 8.9 (Afanas'ev and Stesmans, 2000)."], "against_photoemission": "This very pair wasn't compared. In the check's Al₂O₃ on Ge, the insulator's conduction edge over the channel's valence edge is 0.58 eV above one group's measured value, and the barrier for holes is 0.48 eV above what follows from that group's gap of the insulator. This design may miss by another amount.", "this_stack": {"electron_barrier_ev": 2.415, "hole_barrier_ev": 3.328, "r2scan_gap_at_one_k_point_ev": 0.766}, "mean_of_all_stacks": {"electron_barrier_ev": 2.208, "hole_barrier_ev": 3.535, "percent_with_a_gap": 80.0}, "partly_crystallised": false, "strongest_bragg_peak_of_the_cations": 0.209, "mean_atom_of_the_channel_faces": {"bonds_to_insulator_anions": 2.062, "bonds_to_insulator_cations": 0.0, "bonds_along_the_face": 0.0, "share_with_under_four_bonds": 0.0}, "largest_force_left_ev_angstrom": 0.4, "quench_ps": 13.8, "structure_from_learned_potential": {"lattice_angstrom": [[11.361, 0.0, 0.0], [0.0, 11.361, 0.0], [0.0, 0.0, 33.02]], "sites_fractional": [["Ge", 0.9779, 0.9941, 0.432], ["Ge", 0.277, 0.266, 0.432], ["Ge", 0.9808, 0.5001, 0.4315], ["Ge", 0.2792, 0.7781, 0.4207], ["Ge", 0.4866, 0.9758, 0.4285], ["Ge", 0.7754, 0.2815, 0.4383], ["Ge", 0.4762, 0.4845, 0.4302], ["Ge", 0.7693, 0.7844, 0.4309], ["Ge", 0.1268, 0.3782, 0.3917], ["Ge", 0.3829, 0.1292, 0.3879], ["Ge", 0.1239, 0.89, 0.3873], ["Ge", 0.3804, 0.6245, 0.3836], ["Ge", 0.627, 0.3768, 0.3915], ["Ge", 0.8705, 0.1333, 0.3901], ["Ge", 0.6281, 0.8778, 0.3847], ["Ge", 0.8705, 0.6329, 0.388], ["Ge", 0.0021, 0.2532, 0.3468], ["Ge", 0.2533, 0.0078, 0.3445], ["Ge", 0.0029, 0.754, 0.3456], ["Ge", 0.2471, 0.4998, 0.3449], ["Ge", 0.5079, 0.2521, 0.3455], ["Ge", 0.7515, 0.0073, 0.3445], ["Ge", 0.5058, 0.75, 0.3428], ["Ge", 0.7481, 0.5021, 0.3459], ["Ge", 0.125, 0.125, 0.3011], ["Ge", 0.375, 0.375, 0.3011], ["Ge", 0.125, 0.625, 0.3011], ["Ge", 0.375, 0.875, 0.3011], ["Ge", 0.625, 0.125, 0.3011], ["Ge", 0.875, 0.375, 0.3011], ["Ge", 0.625, 0.625, 0.3011], ["Ge", 0.875, 0.875, 0.3011], ["Ge", 0.0, 0.0, 0.258], ["Ge", 0.25, 0.25, 0.258], ["Ge", 0.0, 0.5, 0.258], ["Ge", 0.25, 0.75, 0.258], ["Ge", 0.5, 0.0, 0.258], ["Ge", 0.75, 0.25, 0.258], ["Ge", 0.5, 0.5, 0.258], ["Ge", 0.75, 0.75, 0.258], ["Ge", 0.125, 0.375, 0.215], ["Ge", 0.375, 0.125, 0.215], ["Ge", 0.125, 0.875, 0.215], ["Ge", 0.375, 0.625, 0.215], ["Ge", 0.625, 0.375, 0.215], ["Ge", 0.875, 0.125, 0.215], ["Ge", 0.625, 0.875, 0.215], ["Ge", 0.875, 0.625, 0.215], ["Ge", 0.0, 0.25, 0.172], ["Ge", 0.25, 0.0, 0.172], ["Ge", 0.0, 0.75, 0.172], ["Ge", 0.25, 0.5, 0.172], ["Ge", 0.5, 0.25, 0.172], ["Ge", 0.75, 0.0, 0.172], ["Ge", 0.5, 0.75, 0.172], ["Ge", 0.75, 0.5, 0.172], ["Ge", 0.125, 0.125, 0.129], ["Ge", 0.375, 0.375, 0.129], ["Ge", 0.125, 0.625, 0.129], ["Ge", 0.375, 0.875, 0.129], ["Ge", 0.625, 0.125, 0.129], ["Ge", 0.875, 0.375, 0.129], ["Ge", 0.625, 0.625, 0.129], ["Ge", 0.875, 0.875, 0.129], ["Ge", 0.0027, 0.9976, 0.0831], ["Ge", 0.2505, 0.2468, 0.0874], ["Ge", 0.0063, 0.4959, 0.0857], ["Ge", 0.2534, 0.742, 0.0856], ["Ge", 0.4994, 0.003, 0.0872], ["Ge", 0.7536, 0.2444, 0.0845], ["Ge", 0.5005, 0.5056, 0.0842], ["Ge", 0.7493, 0.7469, 0.0879], ["Ge", 0.1318, 0.3681, 0.0424], ["Ge", 0.3944, 0.1469, 0.0459], ["Ge", 0.1364, 0.8678, 0.0424], ["Ge", 0.3763, 0.6274, 0.038], ["Ge", 0.6374, 0.3841, 0.0449], ["Ge", 0.8699, 0.1159, 0.0376], ["Ge", 0.6224, 0.8708, 0.0474], ["Ge", 0.8798, 0.6268, 0.0473], ["Ge", 0.9917, 0.2561, 0.9979], ["Ge", 0.2832, 0.9942, 0.0092], ["Ge", 0.9791, 0.7661, 0.0039], ["Ge", 0.2776, 0.4695, 0.9985], ["Ge", 0.5197, 0.2966, 0.9929], ["Ge", 0.7536, 0.9627, 0.9983], ["Ge", 0.4871, 0.7808, 0.9987], ["Ge", 0.7891, 0.4814, 0.0028], ["O", 0.0107, 0.8293, 0.7196], ["Ta", 0.6782, 0.4264, 0.9073], ["O", 0.8463, 0.1835, 0.6564], ["Ta", 0.0252, 0.974, 0.754], ["O", 0.5636, 0.7201, 0.537], ["O", 0.5687, 0.157, 0.5967], ["O", 0.1543, 0.0884, 0.8777], ["O", 0.4988, 0.9084, 0.9021], ["O", 0.6972, 0.3639, 0.6574], ["O", 0.0436, 0.7266, 0.5406], ["O", 0.7925, 0.1258, 0.8334], ["Al", 0.9271, 0.4426, 0.7702], ["Ta", 0.3138, 0.6084, 0.7001], ["O", 0.7255, 0.9523, 0.542], ["O", 0.4319, 0.37, 0.6197], ["O", 0.3599, 0.1064, 0.9276], ["O", 0.6232, 0.7847, 0.643], ["O", 0.9662, 0.3974, 0.6429], ["O", 0.8549, 0.3392, 0.7986], ["O", 0.8584, 0.7076, 0.6738], ["Al", 0.7202, 0.3675, 0.7123], ["Ta", 0.2758, 0.8067, 0.7901], ["Ta", 0.0406, 0.7191, 0.6777], ["Ta", 0.1824, 0.4496, 0.8996], ["O", 0.6188, 0.7721, 0.8656], ["O", 0.2049, 0.6937, 0.4561], ["O", 0.0587, 0.3954, 0.749], ["O", 0.8589, 0.4314, 0.72], ["Ta", 0.5719, 0.3966, 0.7986], ["Al", 0.6999, 0.6585, 0.8424], ["O", 0.0442, 0.637, 0.6194], ["O", 0.7795, 0.3308, 0.5812], ["Al", 0.9972, 0.7537, 0.589], ["O", 0.0079, 0.5853, 0.4743], ["O", 0.4527, 0.652, 0.6789], ["O", 0.2026, 0.7317, 0.6856], ["Ta", 0.6411, 0.1608, 0.845], ["Ta", 0.884, 0.6376, 0.9168], ["Ta", 0.5563, 0.2764, 0.6336], ["O", 0.0562, 0.5507, 0.6888], ["O", 0.7312, 0.2228, 0.7279], ["O", 0.7455, 0.2638, 0.4916], ["O", 0.1925, 0.9273, 0.7642], ["O", 0.1584, 0.0034, 0.5403], ["O", 0.0263, 0.2215, 0.9439], ["O", 0.1733, 0.4177, 0.5941], ["O", 0.4081, 0.9195, 0.981], ["Ta", 0.7753, 0.0892, 0.7002], ["Ta", 0.1412, 0.6424, 0.506], ["Ta", 0.4064, 0.7222, 0.5643], ["O", 0.8088, 0.7294, 0.8169], ["O", 0.1353, 0.2968, 0.6887], ["Ta", 0.1941, 0.1445, 0.9264], ["O", 0.1344, 0.223, 0.5439], ["O", 0.6637, 0.9502, 0.9518], ["O", 0.1917, 0.3603, 0.8482], ["O", 0.2522, 0.5296, 0.6498], ["Al", 0.9149, 0.2075, 0.8156], ["O", 0.5584, 0.7268, 0.9561], ["O", 0.1759, 0.0461, 0.9728], ["Al", 0.3206, 0.4668, 0.6072], ["Ta", 0.6058, 0.8925, 0.5177], ["O", 0.154, 0.7397, 0.818], ["O", 0.3296, 0.1499, 0.8334], ["O", 0.5725, 0.9966, 0.4729], ["O", 0.8778, 0.8831, 0.4489], ["O", 0.866, 0.0229, 0.7425], ["O", 0.9823, 0.6839, 0.8735], ["O", 0.3761, 0.3777, 0.4496], ["O", 0.9786, 0.8778, 0.7975], ["O", 0.3185, 0.6902, 0.7542], ["O", 0.4779, 0.9693, 0.6402], ["Al", 0.4579, 0.0392, 0.5938], ["O", 0.6031, 0.5598, 0.8174], ["Al", 0.1197, 0.3745, 0.5462], ["O", 0.0988, 0.1002, 0.6249], ["O", 0.2826, 0.5621, 0.8736], ["O", 0.4174, 0.4399, 0.8122], ["O", 0.6917, 0.7566, 0.478], ["O", 0.5116, 0.2035, 0.6787], ["Al", 0.9538, 0.3062, 0.903], ["O", 0.8763, 0.3976, 0.4531], ["O", 0.2991, 0.0996, 0.6849], ["O", 0.6347, 0.0143, 0.6985], ["Al", 0.1875, 0.1036, 0.5785], ["O", 0.7854, 0.761, 0.9202], ["O", 0.2284, 0.249, 0.7732], ["O", 0.5524, 0.1457, 0.9814], ["O", 0.3846, 0.8675, 0.4466], ["O", 0.9679, 0.5823, 0.7874], ["O", 0.3775, 0.7779, 0.6148], ["O", 0.9883, 0.6715, 0.9602], ["O", 0.5874, 0.3602, 0.9478], ["Al", 0.1617, 0.1492, 0.6733], ["O", 0.3749, 0.3511, 0.9861], ["O", 0.3304, 0.118, 0.5922], ["O", 0.8027, 0.3192, 0.9075], ["Al", 0.6358, 0.6241, 0.5017], ["Ta", 0.4328, 0.5694, 0.85], ["Al", 0.8364, 0.3186, 0.6312], ["Ta", 0.811, 0.379, 0.5283], ["O", 0.2413, 0.1758, 0.4717], ["O", 0.8425, 0.7721, 0.5912], ["O", 0.5522, 0.2258, 0.7999], ["O", 0.0361, 0.8498, 0.6324], ["O", 0.9689, 0.3986, 0.5355], ["O", 0.6138, 0.424, 0.7458], ["O", 0.187, 0.4904, 0.5188], ["O", 0.3946, 0.5641, 0.5752], ["Ta", 0.5101, 0.046, 0.937], ["Ta", 0.4472, 0.035, 0.6975], ["O", 0.7663, 0.5292, 0.9506], ["O", 0.7367, 0.5226, 0.5211], ["O", 0.0155, 0.4545, 0.905], ["O", 0.8474, 0.9623, 0.6566], ["O", 0.5972, 0.1385, 0.8997], ["Ta", 0.973, 0.7193, 0.8169], ["Al", 0.002, 0.4027, 0.6972], ["O", 0.0583, 0.0483, 0.6974], ["O", 0.5341, 0.5545, 0.4721], ["O", 0.8805, 0.8771, 0.987], ["O", 0.7679, 0.557, 0.8771], ["O", 0.377, 0.9226, 0.8177], ["O", 0.6381, 0.3439, 0.8539], ["Al", 0.003, 0.9957, 0.6493], ["Al", 0.4969, 0.8662, 0.8494], ["Ta", 0.7807, 0.8112, 0.6408], ["O", 0.442, 0.0711, 0.7526], ["O", 0.0361, 0.1235, 0.7926], ["Al", 0.202, 0.3513, 0.7356], ["O", 0.0159, 0.0792, 0.4729], ["Al", 0.633, 0.8126, 0.9197], ["O", 0.5304, 0.5292, 0.8922], ["Al", 0.4715, 0.8103, 0.6574], ["Ta", 0.1787, 0.209, 0.8247], ["O", 0.2216, 0.5183, 0.9513], ["O", 0.2782, 0.7297, 0.5309], ["Al", 0.1367, 0.11, 0.5037], ["O", 0.2338, 0.3062, 0.9218], ["Al", 0.0969, 0.4978, 0.6337], ["O", 0.4251, 0.873, 0.7044], ["O", 0.4171, 0.7262, 0.833], ["O", 0.4804, 0.925, 0.5548], ["Al", 0.427, 0.0683, 0.8034], ["O", 0.5617, 0.0169, 0.8312], ["O", 0.3064, 0.4593, 0.7261], ["O", 0.0015, 0.2433, 0.8578], ["O", 0.8945, 0.3746, 0.9875]]}, "structure_after_r2scan": {"lattice_angstrom": [[11.361, 0.0, 0.0], [0.0, 11.361, 0.0], [0.0, 0.0, 33.02]], "sites_fractional": [["Ge", 0.9749, 0.9913, 0.4301], ["Ge", 0.2745, 0.264, 0.4307], ["Ge", 0.9778, 0.496, 0.4295], ["Ge", 0.2763, 0.7737, 0.4196], ["Ge", 0.4833, 0.9724, 0.4277], ["Ge", 0.7741, 0.2783, 0.4354], ["Ge", 0.4734, 0.481, 0.4282], ["Ge", 0.7683, 0.7807, 0.4296], ["Ge", 0.125, 0.3764, 0.3915], ["Ge", 0.3801, 0.1272, 0.3877], ["Ge", 0.1221, 0.8864, 0.3874], ["Ge", 0.3784, 0.623, 0.3826], ["Ge", 0.6245, 0.3745, 0.3903], ["Ge", 0.8697, 0.1306, 0.3886], ["Ge", 0.6261, 0.8759, 0.3846], ["Ge", 0.8692, 0.6297, 0.387], ["Ge", 0.0014, 0.2524, 0.3457], ["Ge", 0.2513, 0.0048, 0.3441], ["Ge", 0.0014, 0.7525, 0.3448], ["Ge", 0.2454, 0.4977, 0.344], ["Ge", 0.5056, 0.2491, 0.3445], ["Ge", 0.7492, 0.0049, 0.3436], ["Ge", 0.5046, 0.7485, 0.3421], ["Ge", 0.7465, 0.5002, 0.3448], ["Ge", 0.125, 0.125, 0.3011], ["Ge", 0.375, 0.375, 0.3011], ["Ge", 0.125, 0.625, 0.3011], ["Ge", 0.375, 0.875, 0.3011], ["Ge", 0.625, 0.125, 0.3011], ["Ge", 0.875, 0.375, 0.3011], ["Ge", 0.625, 0.625, 0.3011], ["Ge", 0.875, 0.875, 0.3011], ["Ge", 0.0, 0.0, 0.258], ["Ge", 0.25, 0.25, 0.258], ["Ge", 0.0, 0.5, 0.258], ["Ge", 0.25, 0.75, 0.258], ["Ge", 0.5, 0.0, 0.258], ["Ge", 0.75, 0.25, 0.258], ["Ge", 0.5, 0.5, 0.258], ["Ge", 0.75, 0.75, 0.258], ["Ge", 0.125, 0.375, 0.215], ["Ge", 0.375, 0.125, 0.215], ["Ge", 0.125, 0.875, 0.215], ["Ge", 0.375, 0.625, 0.215], ["Ge", 0.625, 0.375, 0.215], ["Ge", 0.875, 0.125, 0.215], ["Ge", 0.625, 0.875, 0.215], ["Ge", 0.875, 0.625, 0.215], ["Ge", 0.0, 0.25, 0.172], ["Ge", 0.25, 0.0, 0.172], ["Ge", 0.0, 0.75, 0.172], ["Ge", 0.25, 0.5, 0.172], ["Ge", 0.5, 0.25, 0.172], ["Ge", 0.75, 0.0, 0.172], ["Ge", 0.5, 0.75, 0.172], ["Ge", 0.75, 0.5, 0.172], ["Ge", 0.125, 0.125, 0.129], ["Ge", 0.375, 0.375, 0.129], ["Ge", 0.125, 0.625, 0.129], ["Ge", 0.375, 0.875, 0.129], ["Ge", 0.625, 0.125, 0.129], ["Ge", 0.875, 0.375, 0.129], ["Ge", 0.625, 0.625, 0.129], ["Ge", 0.875, 0.875, 0.129], ["Ge", 0.0003, 0.9987, 0.0827], ["Ge", 0.2487, 0.2483, 0.0868], ["Ge", 0.0056, 0.4954, 0.0854], ["Ge", 0.2499, 0.7464, 0.0865], ["Ge", 0.4971, 0.0075, 0.0862], ["Ge", 0.7558, 0.244, 0.0848], ["Ge", 0.5021, 0.5058, 0.0848], ["Ge", 0.7472, 0.7485, 0.0877], ["Ge", 0.1298, 0.3672, 0.0406], ["Ge", 0.3884, 0.1491, 0.0432], ["Ge", 0.1326, 0.8689, 0.0415], ["Ge", 0.3752, 0.6327, 0.0408], ["Ge", 0.637, 0.3802, 0.0452], ["Ge", 0.8681, 0.1156, 0.0358], ["Ge", 0.6192, 0.8728, 0.0465], ["Ge", 0.8765, 0.6261, 0.0467], ["Ge", 0.988, 0.2549, 0.9954], ["Ge", 0.28, 0.9939, 0.008], ["Ge", 0.9752, 0.7646, 0.0032], ["Ge", 0.2805, 0.4768, 0.002], ["Ge", 0.5153, 0.2888, 0.9957], ["Ge", 0.7508, 0.9608, 0.9973], ["Ge", 0.4831, 0.7812, 0.9988], ["Ge", 0.7866, 0.4781, 0.003], ["O", 0.009, 0.8181, 0.7183], ["Ta", 0.6754, 0.4171, 0.9078], ["O", 0.848, 0.177, 0.6542], ["Ta", 0.0231, 0.9608, 0.7523], ["O", 0.5601, 0.7115, 0.5351], ["O", 0.5681, 0.1452, 0.5905], ["O", 0.147, 0.0723, 0.8795], ["O", 0.4956, 0.9057, 0.9009], ["O", 0.6964, 0.3565, 0.6545], ["O", 0.0387, 0.7197, 0.5386], ["O", 0.7948, 0.1182, 0.8332], ["Al", 0.9185, 0.4346, 0.7675], ["Ta", 0.3103, 0.598, 0.6981], ["O", 0.72, 0.9428, 0.5424], ["O", 0.4362, 0.3629, 0.6136], ["O", 0.3616, 0.1171, 0.9259], ["O", 0.6217, 0.7722, 0.6416], ["O", 0.9676, 0.3881, 0.6404], ["O", 0.8487, 0.3268, 0.7948], ["O", 0.858, 0.6997, 0.6721], ["Al", 0.7146, 0.3601, 0.7094], ["Ta", 0.2726, 0.7923, 0.7898], ["Ta", 0.0393, 0.7097, 0.6752], ["Ta", 0.187, 0.4335, 0.9109], ["O", 0.6131, 0.7625, 0.8654], ["O", 0.2098, 0.6817, 0.4551], ["O", 0.0513, 0.3927, 0.7471], ["O", 0.8544, 0.423, 0.7168], ["Ta", 0.5687, 0.3891, 0.798], ["Al", 0.6947, 0.6495, 0.8422], ["O", 0.0434, 0.6279, 0.6173], ["O", 0.7715, 0.3205, 0.5794], ["Al", 0.9938, 0.7442, 0.587], ["O", 0.0052, 0.5825, 0.4722], ["O", 0.4509, 0.6439, 0.6791], ["O", 0.2015, 0.7234, 0.6839], ["Ta", 0.6423, 0.1541, 0.8438], ["Ta", 0.8747, 0.6365, 0.9172], ["Ta", 0.5608, 0.2682, 0.6264], ["O", 0.0581, 0.5408, 0.6859], ["O", 0.7244, 0.2145, 0.7243], ["O", 0.7436, 0.2569, 0.4888], ["O", 0.1893, 0.9147, 0.7647], ["O", 0.1554, 0.9978, 0.5378], ["O", 0.0146, 0.2112, 0.9414], ["O", 0.1739, 0.41, 0.592], ["O", 0.4043, 0.9209, 0.9801], ["Ta", 0.7755, 0.0824, 0.6975], ["Ta", 0.1385, 0.6363, 0.5042], ["Ta", 0.4025, 0.7205, 0.5626], ["O", 0.8004, 0.7205, 0.815], ["O", 0.1325, 0.2848, 0.6906], ["Ta", 0.1946, 0.1493, 0.9254], ["O", 0.1313, 0.2166, 0.5428], ["O", 0.6615, 0.9466, 0.9508], ["O", 0.2142, 0.2924, 0.8738], ["O", 0.255, 0.5206, 0.6471], ["Al", 0.9146, 0.198, 0.8122], ["O", 0.5508, 0.7262, 0.9558], ["O", 0.1787, 0.046, 0.9694], ["Al", 0.3224, 0.4601, 0.6036], ["Ta", 0.6044, 0.8831, 0.516], ["O", 0.1463, 0.7297, 0.8175], ["O", 0.32, 0.111, 0.8271], ["O", 0.569, 0.9902, 0.4726], ["O", 0.8765, 0.8792, 0.4474], ["O", 0.8666, 0.0191, 0.7405], ["O", 0.9708, 0.6768, 0.8725], ["O", 0.3738, 0.3751, 0.4482], ["O", 0.9712, 0.8682, 0.7957], ["O", 0.3124, 0.6786, 0.7534], ["O", 0.4783, 0.9598, 0.6369], ["Al", 0.456, 0.0297, 0.5905], ["O", 0.5957, 0.5527, 0.8175], ["Al", 0.1164, 0.368, 0.5445], ["O", 0.0987, 0.0916, 0.6236], ["O", 0.2794, 0.5255, 0.8741], ["O", 0.4139, 0.4301, 0.8113], ["O", 0.6912, 0.7508, 0.4771], ["O", 0.5136, 0.1936, 0.671], ["Al", 0.9536, 0.2992, 0.8999], ["O", 0.8746, 0.3933, 0.4517], ["O", 0.299, 0.0923, 0.6833], ["O", 0.6377, 0.0033, 0.694], ["Al", 0.1847, 0.0962, 0.5765], ["O", 0.778, 0.76, 0.92], ["O", 0.2158, 0.271, 0.7833], ["O", 0.5574, 0.1379, 0.9804], ["O", 0.3809, 0.8642, 0.4454], ["O", 0.9592, 0.573, 0.7863], ["O", 0.3738, 0.7677, 0.6143], ["O", 0.983, 0.6709, 0.9592], ["O", 0.5954, 0.3444, 0.949], ["Al", 0.1605, 0.1402, 0.6723], ["O", 0.4036, 0.3952, 0.9852], ["O", 0.3281, 0.1075, 0.5899], ["O", 0.8037, 0.3148, 0.9049], ["Al", 0.6341, 0.6175, 0.5004], ["Ta", 0.427, 0.5556, 0.8513], ["Al", 0.8356, 0.3119, 0.6289], ["Ta", 0.807, 0.3701, 0.5262], ["O", 0.2376, 0.1744, 0.4706], ["O", 0.8398, 0.7621, 0.5901], ["O", 0.5483, 0.2176, 0.7997], ["O", 0.0352, 0.8398, 0.6307], ["O", 0.9646, 0.3898, 0.5348], ["O", 0.6129, 0.4159, 0.7451], ["O", 0.1822, 0.4838, 0.517], ["O", 0.3922, 0.5603, 0.572], ["Ta", 0.5077, 0.0456, 0.936], ["Ta", 0.4492, 0.0291, 0.6933], ["O", 0.7607, 0.5247, 0.9505], ["O", 0.7332, 0.5138, 0.5199], ["O", 0.0229, 0.442, 0.9062], ["O", 0.8488, 0.9546, 0.6545], ["O", 0.595, 0.1348, 0.8982], ["Ta", 0.9648, 0.7098, 0.8159], ["Al", 0.9997, 0.3938, 0.6951], ["O", 0.0602, 0.0358, 0.6958], ["O", 0.5346, 0.5504, 0.4696], ["O", 0.8787, 0.877, 0.9861], ["O", 0.7628, 0.5516, 0.8774], ["O", 0.3957, 0.901, 0.8087], ["O", 0.6372, 0.3371, 0.8526], ["Al", 0.0038, 0.9863, 0.6475], ["Al", 0.4938, 0.8559, 0.8488], ["Ta", 0.7785, 0.8035, 0.6396], ["O", 0.4527, 0.0705, 0.7481], ["O", 0.0376, 0.11, 0.7919], ["Al", 0.1952, 0.3463, 0.7381], ["O", 0.0121, 0.0772, 0.471], ["Al", 0.6258, 0.8112, 0.9192], ["O", 0.5257, 0.5153, 0.8932], ["Al", 0.4708, 0.8012, 0.6558], ["Ta", 0.1756, 0.186, 0.8292], ["O", 0.2221, 0.5328, 0.9555], ["O", 0.2724, 0.7277, 0.5303], ["Al", 0.1332, 0.1061, 0.502], ["O", 0.2177, 0.3074, 0.9477], ["Al", 0.0981, 0.4889, 0.6315], ["O", 0.427, 0.8679, 0.7023], ["O", 0.3995, 0.715, 0.8392], ["O", 0.4741, 0.9111, 0.5529], ["Al", 0.4356, 0.0531, 0.7985], ["O", 0.5634, 0.0094, 0.8305], ["O", 0.3005, 0.4508, 0.7251], ["O", 0.0028, 0.2444, 0.8532], ["O", 0.8943, 0.3762, 0.9866]]}, "definitions": "The barrier for holes is the channel's valence edge less the insulator's, and that for electrons is the insulator's conduction edge less the channel's. By our own rule, the glass's valence edge passes over one filled level for every 20 anions, which in oxides usually puts it 0.2 to 0.7 eV under the highest, and with nitrogen can put it further. Its conduction edge passes over up to as many empty levels that are spread over fewer than ten atoms.", "run_times": ["r²SCAN and HSE06 on the channel's crystal in our DFT code (8 atoms): 44 s on 16 vCPUs (Intel Xeon).", "melt, quench and vibrations of the glass with PET-MAD, 6 runs (108 atoms): 1,697 to 1,790 s each on 4 vCPUs (AMD EPYC).", "r²SCAN relaxation of the glass in our DFT code, 6 runs (108 atoms): 125 to 575 s each on 16 vCPUs (AMD EPYC).", "levels of the glass in our DFT code, once with HSE06 and twice with dielectric-dependent PBE0, 6 runs (108 atoms): 189 to 618 s each on 16 vCPUs (AMD EPYC, Intel Xeon).", "melt and quench of the insulator on the channel with PET-MAD, 10 runs (236 atoms): 1,163 to 2,434 s each on 16 vCPUs (AMD EPYC).", "r²SCAN relaxation of the stack in our DFT code, 10 runs (236 atoms): 237 to 800 s each on 16 vCPUs (AMD EPYC, Intel Xeon)."]}